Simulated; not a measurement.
{"conductor": "W (bcc)", "boundary": "Σ3 (112)[1-10] symmetric tilt boundary (the coherent twin)", "disorientation_deg": 60.0, "guest": "B", "series": ["The resistance that guests add to the Σ3 (112)[1-10] symmetric tilt boundary of W (bcc)", "The resistance that B adds to conductors' grain boundaries"], "method": "Landauer transmission at zero bias between two semi-infinite perfect crystals, from plane-wave PAW DFT in our DFT code, in r²SCAN, PBEsol, LAK (the meta-GGA of Lebeda, Aschebrock and Kümmel) and PBEsol+SOC (with spin–orbit coupling), all on one structure. The junction's potential comes from a slab of 40 atoms, with about 15 Å or more of each crystal, k-points that span 38 Å or more, a Gaussian smearing of 0.1 eV and no search for lower electronic states. Each crystal's potential comes from a bulk run of its own. The plane waves fade out smoothly around 330 eV in r²SCAN, 330 eV in PBEsol, 570 eV in LAK and 330 eV in PBEsol+SOC. The conductance per area, G, is averaged over the electrons' energies at 300 K, with the atoms at rest, and is summed over 3,051 inequivalent k-points in r²SCAN, which the program refined. With G₁ and G₂ the perfect crystals' ballistic conductances, the specific resistance is 1/G − (1/G₁ + 1/G₂)/2, a formula that takes the arriving electrons' directions to be randomised. 1 fΩ m² is 10⁻¹⁵ Ω m². Those sizes and methods are of the cell with 8.13 guests per nm². The clean boundary has the same cutoffs, in its own repeat.", "structure_found_by": "The clean boundary is flat, ordered and at 0 K. 3,727 trials on interatomic potentials, ranked by the learned potential PET-MAD, proposed its forms. r²SCAN relaxed the best in a periodic bicrystal, whose boundaries are about 13 Å apart, and this is the lowest that ended soundly, or the simplest that ties with it. It was then set between two perfect crystals at r²SCAN's lattice, which were held at the offset of that bicrystal's grains, and r²SCAN relaxed the 19 Å between them again, in a slab with about 7 Å or more of each. At 1.36 guests per nm², a learned potential proposed the guest's sites, r²SCAN relaxed 7 of them, and the lowest sound one was taken. Each denser cell starts from that site in a smaller repeat, with no new search, so it needn't be the lowest form at its coverage, and whether it would form wasn't calculated. Every cell was relaxed as a bicrystal with guests at one of its two boundaries, whose grains could part and slide, and then between perfect crystals as the clean one was. The guests are an ordered array, and not a random one. The dilute guest had no moment over 0.1 μB, so no cell has spin.", "tests": "On 15 ordered grain boundaries in 11 conductors, 25 Å of each crystal in the slab changed the resistance by at most 0.5%. Relaxing a region about 10 Å thicker around each of those boundaries changed its resistance by at most 2%. As a second code, SIESTA with TBtrans repeated 200 of our smaller ordered boundaries in PBEsol, on the same structures and by the same formula. Of those, 95 had a guest, and 183 were drawn at random. It gave no result on 2 more. Our DFT code's whole resistance differed from SIESTA's by a median 1.3%, and by at most 20%. In seven null tests, in which the guest was the host's own atom in a shaken supercell, the resistance came within 1.5% of the clean boundary's, and our margin for a real change is twice that. Without the refined run, what the guests add in the main method moved by a median 0.2% of the clean boundary's resistance, and by at most 3%, in 51 cells of 19 cases. A null test at copper's coherent twin was then 3.6% off, so without that run the margin is 7% at a boundary that reflects under a tenth.", "lab_check": "We found no usable measurement of what a known amount of an impurity adds to a boundary's resistance. On elemental metals' clean boundaries this method missed its lab check, as in earlier studies, since real polycrystals resisted up to several times as much.", "the_dilute_site": {"about": "In r²SCAN, PBEsol and RPBE, on r²SCAN's structures, scaled to each method's lattice, at a fixed length and at 0 K. A negative energy favours the boundary over the guest's lowest site in the bulk. In 20 tests, twice the area moved such an energy by about 0.04 eV on average (3 to 6% of the mean size), and by 0.2 eV at most. The lab check above isn't of these energies.", "sort": "an added atom", "distance_from_the_boundary's_plane_A": 0.0, "segregation_energy_eV": {"r²SCAN": -1.7, "PBEsol": -1.64, "RPBE": -1.54}}, "by_coverage": [{"guests_per_nm2": 1.36, "guests'_spacing_along_their_rows_and_between_those_A": [9.0, 8.2], "doubts": ["Some of these results are doubtful; see the notes after them."], "results": {"r²SCAN": {"specific_resistance_fOhm_m2": 1.01, "conductance_per_fOhm_m2": 0.4535, "perfect_crystal's_ballistic_conductance_per_fOhm_m2": 0.838, "percent_of_channels_reflected": 45.9, "program's_estimate_of_the_k_sum's_error_in_the_conductance_percent": 0.7}, "PBEsol": {"specific_resistance_fOhm_m2": 0.96, "conductance_per_fOhm_m2": 0.4889, "perfect_crystal's_ballistic_conductance_per_fOhm_m2": 0.922, "percent_of_channels_reflected": 47.0, "program's_estimate_of_the_k_sum's_error_in_the_conductance_percent": 0.8}, "LAK": {"specific_resistance_fOhm_m2": 1.13, "conductance_per_fOhm_m2": 0.4006, "perfect_crystal's_ballistic_conductance_per_fOhm_m2": 0.731, "percent_of_channels_reflected": 45.2, "program's_estimate_of_the_k_sum's_error_in_the_conductance_percent": 0.7}, "PBEsol+SOC": {"specific_resistance_fOhm_m2": 1.15, "conductance_per_fOhm_m2": 0.411, "perfect_crystal's_ballistic_conductance_per_fOhm_m2": 0.782, "percent_of_channels_reflected": 47.5, "program's_estimate_of_the_k_sum's_error_in_the_conductance_percent": 0.8}}, "clean_boundary's_specific_resistance_fOhm_m2": {"r²SCAN": 0.996, "PBEsol": 0.964, "LAK": 1.11, "PBEsol+SOC": 1.19}, "added_resistance_fOhm_m2": {"r²SCAN": 0.016, "PBEsol": -0.003, "LAK": 0.02, "PBEsol+SOC": -0.03}, "added_as_percent_of_the_clean": {"r²SCAN": 2, "PBEsol": 0, "LAK": 2, "PBEsol+SOC": -3}, "agreement": "The change is within our margin of 3% in every method.", "in_r²SCAN": {"guest's_neighbours_within_1.25_times_its_shortest_bonds_A": {"W": [2.08, 2.08, 2.09, 2.09, 2.24, 2.24]}, "widening_over_the_clean_boundary_A": 0.07, "grains'_slide_from_the_start_A": 0.0, "largest_change_in_a_distance_under_3.5_A_from_the_start_A": 0.02, "guest's_Bader_charge_e": -1.3}, "notes_on_the_results": {"doubts": ["In r²SCAN and PBEsol and LAK and PBEsol+SOC this cell or the clean one lacks the second, refined self-consistent run, so their difference is less sure.", "In the transmission's longer slab r²SCAN leaves a force of 0.11 eV/Å on a relaxed atom."]}}, {"guests_per_nm2": 2.71, "guests'_spacing_along_their_rows_and_between_those_A": [5.3, 7.0], "doubts": ["Some of these results are doubtful; see the notes after them."], "results": {"r²SCAN": {"specific_resistance_fOhm_m2": 1.23, "conductance_per_fOhm_m2": 0.4116, "perfect_crystal's_ballistic_conductance_per_fOhm_m2": 0.837, "percent_of_channels_reflected": 50.8, "program's_estimate_of_the_k_sum's_error_in_the_conductance_percent": 0.7}, "PBEsol": {"specific_resistance_fOhm_m2": 1.13, "conductance_per_fOhm_m2": 0.4517, "perfect_crystal's_ballistic_conductance_per_fOhm_m2": 0.921, "percent_of_channels_reflected": 50.9, "program's_estimate_of_the_k_sum's_error_in_the_conductance_percent": 0.7}, "LAK": {"specific_resistance_fOhm_m2": 1.4, "conductance_per_fOhm_m2": 0.3612, "perfect_crystal's_ballistic_conductance_per_fOhm_m2": 0.731, "percent_of_channels_reflected": 50.6, "program's_estimate_of_the_k_sum's_error_in_the_conductance_percent": 0.7}, "PBEsol+SOC": {"specific_resistance_fOhm_m2": 1.35, "conductance_per_fOhm_m2": 0.3796, "perfect_crystal's_ballistic_conductance_per_fOhm_m2": 0.782, "percent_of_channels_reflected": 51.4, "program's_estimate_of_the_k_sum's_error_in_the_conductance_percent": 0.8}}, "clean_boundary's_specific_resistance_fOhm_m2": {"r²SCAN": 0.996, "PBEsol": 0.964, "LAK": 1.11, "PBEsol+SOC": 1.19}, "added_resistance_fOhm_m2": {"r²SCAN": 0.239, "PBEsol": 0.164, "LAK": 0.3, "PBEsol+SOC": 0.17}, "added_as_percent_of_the_clean": {"r²SCAN": 24, "PBEsol": 17, "LAK": 27, "PBEsol+SOC": 14}, "agreement": "All 4 methods with a value have it raise the resistance, by 14% to 27%.", "in_r²SCAN": {"guest's_neighbours_within_1.25_times_its_shortest_bonds_A": {"W": [2.09, 2.09, 2.09, 2.09, 2.22, 2.23]}, "widening_over_the_clean_boundary_A": 0.14, "grains'_slide_from_the_start_A": 0.01, "largest_change_in_a_distance_under_3.5_A_from_the_start_A": 0.3, "guest's_Bader_charge_e": -1.32}, "notes_on_the_results": {"doubts": ["In r²SCAN and PBEsol and LAK and PBEsol+SOC this cell or the clean one lacks the second, refined self-consistent run, so their difference is less sure.", "In the transmission's longer slab r²SCAN leaves a force of 0.11 eV/Å on a relaxed atom."]}}, {"guests_per_nm2": 8.13, "guests'_spacing_along_their_rows_and_between_those_A": [2.7, 4.5], "doubts": ["Some of these results are doubtful; see the notes after them."], "results": {"r²SCAN": {"specific_resistance_fOhm_m2": 1.3, "conductance_per_fOhm_m2": 0.4008, "perfect_crystal's_ballistic_conductance_per_fOhm_m2": 0.838, "percent_of_channels_reflected": 52.2, "program's_estimate_of_the_k_sum's_error_in_the_conductance_percent": 0.6}, "PBEsol": {"specific_resistance_fOhm_m2": 1.24, "conductance_per_fOhm_m2": 0.4292, "perfect_crystal's_ballistic_conductance_per_fOhm_m2": 0.922, "percent_of_channels_reflected": 53.4, "program's_estimate_of_the_k_sum's_error_in_the_conductance_percent": 0.6}, "LAK": {"specific_resistance_fOhm_m2": 1.37, "conductance_per_fOhm_m2": 0.3656, "perfect_crystal's_ballistic_conductance_per_fOhm_m2": 0.732, "percent_of_channels_reflected": 50.1, "program's_estimate_of_the_k_sum's_error_in_the_conductance_percent": 0.6}, "PBEsol+SOC": {"specific_resistance_fOhm_m2": 1.49, "conductance_per_fOhm_m2": 0.3612, "perfect_crystal's_ballistic_conductance_per_fOhm_m2": 0.781, "percent_of_channels_reflected": 53.8, "program's_estimate_of_the_k_sum's_error_in_the_conductance_percent": 0.7}}, "clean_boundary's_specific_resistance_fOhm_m2": {"r²SCAN": 0.996, "PBEsol": 0.964, "LAK": 1.11, "PBEsol+SOC": 1.19}, "added_resistance_fOhm_m2": {"r²SCAN": 0.306, "PBEsol": 0.281, "LAK": 0.26, "PBEsol+SOC": 0.3}, "added_as_percent_of_the_clean": {"r²SCAN": 31, "PBEsol": 29, "LAK": 24, "PBEsol+SOC": 25}, "agreement": "All 4 methods with a value have it raise the resistance, by 24% to 31%.", "in_r²SCAN": {"guest's_neighbours_within_1.25_times_its_shortest_bonds_A": {"W": [2.1, 2.1, 2.11, 2.11, 2.24, 2.25]}, "widening_over_the_clean_boundary_A": 0.39, "grains'_slide_from_the_start_A": 0.01, "largest_change_in_a_distance_under_3.5_A_from_the_start_A": 0.2, "guest's_Bader_charge_e": -1.19}, "notes_on_the_results": {"doubts": ["In r²SCAN and PBEsol and LAK and PBEsol+SOC this cell or the clean one lacks the second, refined self-consistent run, so their difference is less sure."]}}], "the_boundary": {"about": "In r²SCAN, for the clean boundary in the periodic bicrystal. A bond joins atoms within 3.83 Å. An atom is disturbed if its neighbours lie, as a root mean square, over a tenth of the shortest bond from their places in either grain.", "lattice_constants_A": [3.169, 3.169, 3.169], "energy_J_m2": 0.831, "excess_volume_A3_per_A2": 0.09, "repeat's_area_A2": 12.3, "the_boundary's_plane_is": "a mirror", "disturbed_atoms_per_nm2": 24.4, "net_bonds_missing_per_nm2": 8.1, "shortest_distances_A": {"bicrystal": {"W–W": 2.72}, "bulk": {"W–W": 2.74}}}, "structure_at_8.13_guests_per_nm2": {"guest's_place_among_the_atoms_between_counted_from_0": 8, "repeat_in_the_plane_A": [[4.4816, 0.0, 0.0], [0.0, 2.7444, 0.0]], "lower_crystal": {"fills_the_heights_below_A": 3.283, "vectors_A": [[0.0, 2.7444, 0.0], [-4.4816, 0.0, 0.0], [2.2408, -0.9148, 1.2937]], "atoms_A": [["W", 2.239, 1.374, 6.517]]}, "atoms_between_A": [["W", 2.239, 0.469, 3.927], ["W", -0.001, 2.29, 5.225], ["W", 2.239, 1.382, 6.511], ["W", -0.001, 0.462, 7.817], ["W", 2.239, 2.296, 9.088], ["W", -0.001, 1.397, 10.421], ["W", 2.239, 0.539, 11.636], ["W", -0.002, 2.039, 13.231], ["B", 2.239, 1.902, 13.231], ["W", 2.239, 0.538, 14.825], ["W", -0.002, 1.397, 16.039], ["W", 2.239, 2.295, 17.373], ["W", -0.002, 0.462, 18.644], ["W", 2.239, 1.382, 19.95], ["W", -0.002, 2.291, 21.236], ["W", 2.239, 0.47, 22.534]], "upper_crystal": {"fills_the_heights_above_A": 23.178, "vectors_A": [[0.0, -2.7444, 0.0], [4.4816, 0.0, 0.0], [-2.2408, 0.9148, 1.2937]], "atoms_A": [["W", 2.239, 1.375, 19.944]]}}, "run_times": ["r²SCAN relaxation between two leads, in our DFT code, 2 runs (25 to 26 atoms): 31 to 88 s each on 16 vCPUs (AMD EPYC, Intel Xeon 6975P-C).", "r²SCAN relaxation of a bicrystal and its third vector, in our DFT code, 2 runs (120 to 121 atoms): 101 to 153 s each on 32 vCPUs (AMD EPYC, Intel Xeon).", "r²SCAN relaxation between two leads, in our DFT code, 2 runs (76 to 145 atoms): 130 to 293 s each on 32 vCPUs (AMD EPYC).", "r²SCAN transmission in our DFT code (229 atoms): 3,596 s on 32 vCPUs (AMD EPYC).", "PBEsol transmission in our DFT code (229 atoms): 3,282 s on 32 vCPUs (AMD EPYC 9755).", "LAK transmission in our DFT code (229 atoms): 35,192 s on 32 vCPUs (Intel Xeon).", "PBEsol+SOC transmission in our DFT code, 4 runs (39 to 229 atoms): 74 to 1,254 s each on one H100.", "r²SCAN transmission in our DFT code, 2 runs (39 to 40 atoms): 390 to 1,102 s each on 16 vCPUs (AMD EPYC 9755, Intel Xeon 6975P-C).", "PBEsol transmission in our DFT code, 2 runs (39 to 40 atoms): 310 to 879 s each on 16 vCPUs (Intel Xeon 6975P-C).", "LAK transmission in our DFT code, 2 runs (39 to 40 atoms): 623 to 2,313 s each on 16 vCPUs (AMD EPYC 9755).", "r²SCAN relaxation of a bicrystal and its third vector, in our DFT code, 4 runs (20 to 61 atoms): 28 to 182 s each on 16 vCPUs (AMD EPYC, Intel Xeon 6975P-C).", "r²SCAN transmission in our DFT code (118 atoms): 162 s on one H100.", "PBEsol transmission in our DFT code (118 atoms): 136 s on one H100.", "LAK transmission in our DFT code (118 atoms): 252 s on one H100."]}